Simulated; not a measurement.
{"formula": "NaAuBr4·2H2O", "space_group": "Pnma", "property": "band gap under pressure", "method": {"name": "r²SCAN+rVV10, from cells of slightly less and more volume with the shape and atoms relaxed, at 0 K", "program": "dft", "known_error": "In our tests of r²SCAN on nine mostly stiff crystals without moments, the gap's dE/d ln V was on average 1.0 eV from the measured one and its dE/dP 7 meV per GPa, though a soft crystal's error per GPa can be many times that."}, "notes": ["Its molecules, chains or layers are only weakly bound to one another, so the modulus, and any slope per GPa, is rough.", "The slopes leave out spin–orbit coupling, which can change them.", "The remaining notes are on the crystal's structure and ground state.", "In our tests on compounds of Rh, Ir, Pd, Pt or Au with oxygen or a halogen, the gap in r²SCAN+rVV10 was typically 30 to 50% narrower than HSE06's, which may itself be too wide."], "structure": {"cell": {"a": 13.219, "b": 7.041, "c": 9.282}, "sites": [["Na", "4c", 0.0111, 0.25, 0.0655], ["Au", "4c", 0.0643, 0.25, 0.5175], ["O", "8d", 0.1149, 0.0008, 0.9687], ["H", "8d", 0.1442, 0.4642, 0.8767], ["H", "8d", 0.172, -0.0419, 0.0258], ["Br", "4c", 0.1741, 0.25, 0.3044], ["Br", "4c", 0.2145, 0.25, 0.6739], ["Br", "4c", 0.412, 0.25, 0.1332], ["Br", "4c", 0.4563, 0.25, 0.7689]], "relaxed_in": "r²SCAN+rVV10", "starting_structure": "a measured one from the Crystallography Open Database"}, "values": {"gap_slope_with_pressure_meV_per_GPa": -90.7, "gap_slope_with_log_volume_eV": 1.56, "least_direct_gap_slope_with_log_volume_eV": 1.61, "hydrostatic_bulk_modulus_GPa": 17.2}, "ground_state": {"method": "r²SCAN+rVV10", "program": "dft", "energy_above_hull_meV_per_atom": 0, "band_gap_eV": 1.12, "band_gap_with_spin_orbit_eV": 1.09, "magnetic_order": "none"}, "notes_on_the_results": {"notes": ["With 2% less and more volume (steps of 0.02 in ln V), and the shape and atoms relaxed, the pressure changes by +0.36 and −0.33 GPa, which is a bulk modulus of 17.2 GPa. Each 1% of volume changes a by 0.31%, b by 0.52% and c by 0.16%.", "The r²SCAN+rVV10 gap changes by −32 meV when squeezed and by +31 meV when stretched, so dE/d ln V is 1.56 eV and dE/dP is −90.7 meV per GPa.", "The least direct gap changes by −33 meV when squeezed and by +32 meV when stretched, so its dE/d ln V is 1.61 eV and its dE/dP is −93.9 meV per GPa.", "The remaining notes are on the crystal's structure and ground state.", "Its volume ends 5% smaller than in the measured structure from which it began. The calculation leaves out thermal and zero-point expansion."]}, "run_times": {"this_property": ["r²SCAN+rVV10 relaxation in a fixed cell, 6 runs (48 atoms, 48 k-points): from 22 s (1 step) to 48 s (6 steps) on 16 vCPUs, summing to 3.9 min.", "r²SCAN+rVV10 single point with band energies, 3 runs (48 atoms, 12 k-points): from 20 s (bands at 21 k-points) to 35 s (bands at 35 k-points) on 16 vCPUs (AMD EPYC), summing to 79 s.", "Together these used 83 vCPU-minutes."]}}